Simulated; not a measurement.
{"formula": "La2ZrCo9", "space_group": "R-3m", "property": "plasma frequency and Fermi velocity", "method": {"name": "r²SCAN", "program": "The DFT code and BoltzTraP2 26.3.1", "known_error": "In our tests on 28 metals, its plasma frequencies missed the measured ones by 13% in the median and were mostly too high, most of all in the magnets Fe and FeSn, at 1.7 and 2.6 times the measured."}, "notes": ["BoltzTraP2 interpolated the bands from 968 irreducible k-points. The sums over the Fermi surface are at 300 K, without spin–orbit coupling. The plasma frequency is Drude's, unscreened. All electrons are taken to have one mean free path λ, which isn't calculated. Correlations that make electrons heavier are left out.", "These are the figures of the magnetic order that is given, and can change much with that order.", "The remaining notes are on the crystal's structure and ground state.", "r²SCAN puts the magnetic metals Cr, Fe and Co too low in energy beside many of their compounds, so one that has been made can seem unstable, most of all where that element is among its competing phases.", "r²SCAN can give a metal moments that are too large, or that the real one lacks, and can choose the wrong order."], "structure": {"cell": {"a": 4.854, "c": 26.21}, "sites": [["La", "6c", 0, 0, 0.1393], ["Zr", "3a", 0, 0, 0], ["Co", "3b", 0, 0, 0.5], ["Co", "6c", 0, 0, 0.3289], ["Co", "18h", 0.1624, 0.8376, 0.4088]], "relaxed_in": "r²SCAN", "starting_structure": "a calculated one from the Alexandria database"}, "values": {"plasma_frequency_eV": 2.8, "rms_fermi_velocity_1e5_m_per_s": 2.15, "resistivity_times_mean_free_path_1e-16_ohm_m2": 17.4, "lowest_plasma_frequency_eV": 2.69, "highest_plasma_frequency_eV": 3.0, "resistivity_times_mean_free_path_along_best_axis_1e-16_ohm_m2": 17.2, "resistivity_times_mean_free_path_along_worst_axis_1e-16_ohm_m2": 17.8, "spin_polarisation_of_current_percent": 52}, "ground_state": {"method": "r²SCAN", "program": "dft", "energy_above_hull_meV_per_atom": 139, "magnetic_order": "ferrimagnetic"}, "notes_on_the_results": {"notes": ["The plasma frequency is 2.69 eV in the ab plane and 3.00 along c, with a root mean square of 2.80.", "The resistivity times λ is 17.2 × 10⁻¹⁶ Ω m² in the ab plane and 17.8 along c, with a harmonic mean of 17.4.", "The mean plasma frequency is 2.44 eV for the majority spin and 1.36 eV for the minority spin, which add in squares. In these sums the two spins have 0.23 and 0.73 states per eV and atom, with root-mean-square velocities of 3.84 and 1.20 × 10⁵ m/s. With one relaxation time, the current's spin polarisation is 52%, in favour of the majority spin."]}, "run_times": {"this_property": ["r²SCAN single point with band energies, 10 runs (12 atoms, 512 k-points, spin-polarised): from 29 s (bands at 132 k-points) to 94 s (bands at 198 k-points) on 16 vCPUs, summing to 7.9 min.", "BoltzTraP2, band interpolation and Boltzmann transport, 4 runs (12 atoms, 22 bands): from 5 s (58 irreducible k-points) to 15 s (968 irreducible k-points) on 4 vCPUs (AMD EPYC), summing to 33 s.", "Together these used 2.1 vCPU-hours."]}}